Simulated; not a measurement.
{"formula": "Sr6Bi3As", "space_group": "P2_1/c", "property": "band gap", "method": {"name": "HSE06, without phonons or spin–orbit coupling, but for the values that name the coupling", "program": "dft", "known_error": "In our tests on 56 compounds of Tl, Pb or Bi, HSE06 without spin–orbit coupling missed the measured gap by 0.5 eV on average, and was usually too wide."}, "notes": ["The change that spin–orbit coupling makes to the gap is from HSE06 made self-consistent with it.", "In our tests on 16 gaps under 4 eV, HSE06 with the coupling was 0.2 eV narrower than measured on average, and it can be 1 eV narrower in an ionic crystal.", "The remaining notes are on the crystal's structure and ground state.", "The ground state's two gaps alone don't show whether spin–orbit coupling has inverted the bands."], "caution": "Some of these results are doubtful; see the notes after them.", "structure": {"cell": {"a": 8.104, "b": 8.693, "c": 14.028, "beta": 124.89}, "sites": [["Sr", "4e", 0.1288, 0.1803, 0.4355], ["Sr", "4e", 0.2525, 0.6983, 0.4281], ["Sr", "4e", 0.4008, 0.0692, 0.2587], ["Bi", "2a", 0, 0, 0], ["Bi", "4e", 0.2222, 0.0788, 0.7477], ["As", "2d", 0.5, 0, 0.5]], "relaxed_in": "r²SCAN+rVV10", "starting_structure": "a calculated one from the Alexandria database"}, "values": {"band_gap_eV": 0.82, "gap_type": "direct", "valence_top_at": "Γ", "conduction_bottom_at": "Γ", "least_direct_gap_eV": 0.82, "band_gap_with_spin_orbit_eV": 0.51, "least_direct_gap_with_spin_orbit_eV": 0.51}, "ground_state": {"method": "r²SCAN+rVV10", "program": "dft", "energy_above_hull_meV_per_atom": 54, "band_gap_eV": 0.74, "band_gap_with_spin_orbit_eV": 0.49, "magnetic_order": "none"}, "notes_on_the_results": {"notes": ["In so narrow a gap the coupling may have inverted the bands, which this calculation doesn't check."]}, "run_times": {"this_property": ["HSE06 single point with band energies, 3 runs (20 atoms): from 22 s (4 k-points, bands at 5 k-points) to 66 s (12 k-points, bands at 7 k-points) on 32 vCPUs, summing to 2.2 min.", "HSE06+SOC single point (20 atoms, 12 k-points): 2.4 min on 32 vCPUs (Intel Xeon).", "Together these used 2.4 vCPU-hours."]}}